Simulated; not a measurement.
{"formula": "Ti6C3N2", "space_group": "C2/m", "property": "surface energy and work function", "of": {"face": "(0 0 1)", "termination": "half a plane of N, with 3 Ti at 1.27 Å beneath it as cut"}, "method": {"name": "r²SCAN on a slab", "program": "dft", "known_error": "In our r²SCAN tests, work functions were 0.2 eV too low on average and up to 0.7 (37 faces of 16 crystals), and five elements' mean surface energies within 21% of measurement; compounds' are untested."}, "notes": ["The surface stress is rough: in our test on one face of a metal, it went from 0.8 to 1.9 N/m with the mesh and the thickness.", "The cut leaves half of one plane on each side, and a face that ends in a whole plane can have very different values.", "The cut breaks 37.5 Ti–Ti (2.94 to 3.16 Å) and 25.0 Ti–N (2.11 to 2.15 Å) bonds per nm², for the two new faces together.", "The slab is bare and stoichiometric. A learned potential (PET-OMat) chose its cut and starting positions, from which r²SCAN relaxed it. A reconstruction may have been missed, and no other thickness was tried."], "structure": {"cell": {"a": 5.277, "b": 9.104, "c": 5.239, "beta": 109.65}, "sites": [["Ti", "4i", 0.2359, 0, 0.7644], ["Ti", "8j", 0.2379, 0.1766, 0.2466], ["C", "2a", 0, 0, 0], ["C", "4g", 0, 0.3344, 0], ["N", "4h", 0, 0.1669, 0.5]], "relaxed_in": "r²SCAN", "starting_structure": "a guess, made by putting other elements into another crystal's structure, and relaxing or resizing it with learned potentials", "slab": {"atoms": 33, "thickness_A": 14.8, "surface_cell": {"a": 5.26, "b": 5.26, "gamma": 119.8}}}, "values": {"surface_energy_J_per_m2": 2.87, "work_function_eV": 4.5, "tensile_surface_stress_averaged_over_directions_N_per_m": 0.0, "outer_atoms_move_out_from_slab_middle_A": {"N": -0.22}}, "ground_state": {"method": "r²SCAN", "program": "dft", "energy_above_hull_meV_per_atom": 0, "magnetic_order": "none"}, "notes_on_the_results": {"notes": ["Another cut of this face gives 3.24 J/m², as the mean of its two sides."]}, "run_times": {"this_property": ["The learned potential PET-OMat, first guess at the structure, which DFT may not use (11 atoms): 7 s on 4 vCPUs (Intel Xeon).", "The learned potential PET-OMat, screening and relaxations of candidate slabs, 3 runs (at most 112 atoms): from 51 s (1 face) to 5.3 min (17 faces) on 16 vCPUs, summing to 7.0 min.", "r²SCAN relaxation in a fixed cell, 4 runs (cell with vacuum): from 33 s (55 atoms, 30 k-points, 5 steps) to 80 s (55 atoms, 24 k-points, 5 steps) on 16 vCPUs, summing to 3.3 min.", "r²SCAN single point, 7 runs: from 9 s (11 atoms, 1,694 k-points) to 2.2 min (33 atoms, 121 k-points, cell with vacuum) on 16 vCPUs, summing to 6.3 min.", "Together these used 4.5 vCPU-hours.", "These runs were for 4 cuts of its faces together."]}}